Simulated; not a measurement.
{"film": "amorphous In₂O₃", "defect": "one or two trapped holes", "series": "Trapped holes in amorphous In₂O₃, from site to site", "method": "Plane-wave PAW DFT in our DFT code, at the one k-point (¼, ¼, ¼) and at the film's own fixed lattice. r²SCAN found the structures, with the middle of a smooth cutoff at 330 eV in the searches and then at 540 eV. HSE06, DD-PBE0 and HISS are single points at those structures, at 510 eV. DD-PBE0 has 1/ε∞ = 0.243 of exact exchange, by the film's calculated ε∞, and HISS is a double range-separated hybrid. An even number of electrons was relaxed without spin, and then tested for a lower magnetic state in r²SCAN, but not in the hybrids. \"HSE06, relaxed\" is no single point, but has each structure converged again in HSE06. At each charge DFT relaxed starting structures about the site. Where a first round of those gave a form of the wanted sort, with an even number of electrons, a learned potential proposed more. The lowest form of that sort was taken, which needn't be the lowest in the cell. Where hops were searched, it then settled, step by step, into any lower minimum that it reaches with its charge kept, either over less than 0.2 eV or, if that minimum is no hop away, by a way no higher than its lowest hop. The film wasn't annealed about it. No atom comes or goes, and charge 0 is the perfect film. At +2 two O are bonded, as a peroxide. The first starts lay within about 3.5 Å of the chosen O, and were followed wherever they relaxed to. At +1 one hole is trapped, within 4.2 Å of the chosen O, and may lie on other atoms. A single hole counts as trapped if two atoms have at least 0.45 of its spin in r²SCAN, by Hirshfeld's moments. r²SCAN tends to spread a hole, and to distort the film too little about it. It may find none where a hybrid would, and the hybrids' single points may bind one too weakly. That, or a missed form, would make the correlation energy U too low. So a hole was also relaxed in HSE06 directly, with the metals pushed back from one O near the defect, and the spin set there. It began from r²SCAN's lowest minimum, or from the form with no hole, and r²SCAN's starts may include its result. In \"HSE06, relaxed\", levels and comparisons between sites take the lower of the two forms, unless that hole went over 4.2 Å away. Where it's over 0.1 eV the lower, those comparisons leave out the other methods' values that involve this charge, as a film's means always do. They leave out those values in every method where HSE06's hole didn't stay at the defect, and r²SCAN's lies over 0.2 eV above one that spread or went elsewhere. A formation energy has the Fermi level at the same method's conduction edge and has Kumagai and Oba's correction for a charge's images. A level (q/q′) is the Fermi level at which those charges' lowest forms tie. Unless they say otherwise, levels are counted from the same method's conduction edge in the perfect cell, with its atoms at rest, so a positive one is in the band. The valence edge is that cell's highest filled level, and a level under it means that the holes would rather be in the band. Two charges' forms may lie at different places, and what is calculated from both then includes the energy of that move. The edges are from a 2×2×2 mesh through Γ. Electrons that spread over more than a quarter of the atoms are the band's, and give no value. Atoms' charges and spins, lengths and harmonic wavenumbers are r²SCAN's, the last with all but the defect's own atoms held. A free energy adds the ideal gases, those atoms' modes and an O₂'s spin states, less the chosen O's three modes for each O of the film that those atoms include or replace, and no other change in the film's vibrations or edges. To see whether the glass itself had relaxed, each of r²SCAN's forms was undone and relaxed, which can miss a gain. A form one hop away wasn't, and may include one. It's the end of a hop that was recorded, and others may end lower. In, Ga and Zn count as bonded to O, F or N within 2.65, 2.35 and 2.5 Å, and to Cl within 0.35 more. Two anions are bonded within 2.1 Å, or 2.3 with Cl. A metal's count of O leaves out an added O₂. Its bond to O is broken or made if it passes that length by 0.15 Å on both sides. Coordinates are in Å from the middle of the defect's anions, or from the O that has most of a lone hole, as are a form's distances to the chosen site and to other forms. The film's change leaves out any atom that is added or taken out, with its bonds.", "film's_making": "The film is modelled by 7 cubic, periodic and stoichiometric cells of 180 atoms, with no surface and no hydrogen of their own. A learned potential cooled each from a melt, at 30 K/ps from 1,900 to 700 K, at no pressure. Most compositions were cooled more slowly, but those like this one then tend to crystallise. 5 more of this film's cells were dropped for beginning to crystallise. r²SCAN relaxed the cells to zero pressure, though a cube keeps a shear stress of about 1 GPa, and aged them: it put a vacancy (neutral, and +2) or a proton at each O, or a hydride beside each metal atom, relaxed, undid that and relaxed again, and kept any form that was over 0.04 eV lower with no O–O or metal–metal bond. A wider search can still find lower ones. A sputtered or ALD film isn't made so, and its structure may differ.", "known_errors": "At 30 sites of ten such defects in three compositions, r²SCAN's search was repeated with up to twice the starts and other random shakes. Of their 55 forms, 51 kept their energy within 0.05 eV. The other four differed by 0.3 to 0.5 eV (20 to 35% of r²SCAN's mean gap), two each way, so a search can miss a lower form. In cells four times as large, relaxed again in r²SCAN at the lower cutoff and with no new search, 55 formation energies moved by 0.13 eV, and 39 levels by 0.12 (root mean squares; both about 9% of that gap). Those of charged added O, of two holes and of two trapped electrons moved by up to 0.5. One lone hole spread further there. At the same structures, 16 r²SCAN levels differed in VASP by 0.04 eV, and 47 formation energies by 0.08 (root mean squares; 3 and 6% of that gap). From each method's conduction edge, 27 two-electron levels of added O, and of N, F or Cl in an O's place, lay on average 0.60 eV higher in r²SCAN than in the RPA with G₀W₀'s edge, and 0.42 higher in HSE06 (20 and 14% of G₀W₀'s gap). DD-PBE0's and HISS's differed from the RPA's by 2 and 4% of it (root mean squares).", "lab_check": "No energy or level of this defect in an amorphous film was compared with a measurement, so those and their trends with composition are unchecked. We found no sound measured energy of a peroxide of In, Ga or Zn. In crystals, the enthalpies of making Li₂O₂, SrO₂ and BaO₂ from their metals' oxides and O₂ were compared with measured ones, at 298 K and with r²SCAN's harmonic modes. HSE06's were too high by 0.29 eV for each added O (a root mean square; 49% of their size), which misses our bar of 0.2 eV, DD-PBE0's by 49%, HISS's by 41% and r²SCAN's by 27%. HSE06's changes between metals were off by 17% of the measured changes, within our bar of 50%. In crystalline β-Ga₂O₃ a spin resonance is put down to a hole that traps itself on one O, though that is disputed. r²SCAN's search found none there, which is a miss. HSE06's direct relaxation was added after that, and so doesn't count, but traps one, with its level 0.14 eV (3% of the gap) over the valence edge. HSE06's gap of amorphous InGaZnO₄ is 21% under measured ones, and DD-PBE0's and HISS's are 8 to 9% over.", "cell": {"atoms": "In72 O108", "side_Å": 13.46, "film's_density_g/cm³": 6.77}, "site": "cell 3, site 156, an O that was chosen for having the largest share of its cell's highest filled level in r²SCAN", "that_O_in_the_perfect_film": {"its_metals_(and_how_many_O_each_has)": "In at 2.14 Å (6 O), In at 2.21 Å (6 O), In at 2.31 Å (6 O), In at 2.31 Å (6 O)", "Bader_charge_e": -1.31, "electron's_potential_energy_over_the_mean_at_O_eV": 0.74, "atoms_within_3.5_Å_of_it_xyz": "O 0.00 0.00 0.00; In -0.75 1.39 -1.45; In 1.91 1.04 0.35; In -1.91 -1.28 0.13; In 1.07 -2.01 0.37; O -1.88 -0.18 2.06; O 2.65 -0.83 -0.64; O 0.51 -2.29 -1.64; O 1.20 -1.19 2.32; O -2.47 0.03 -1.49; O 0.64 2.19 1.80; O 0.95 2.70 -0.87; O 0.32 0.44 -2.99; In -1.51 1.89 1.93; O -0.78 -2.94 0.78; O -2.25 2.34 -0.08; In 1.72 -1.11 -2.82"}, "cell's_gap_eV": {"r²SCAN": 0.95, "HSE06": 1.92, "DD-PBE0": 2.54, "HISS": 2.86, "HSE06, relaxed": 2.01}, "calculated_static_permittivity_in_the_correction": 15.9, "charges": [{"charge": "+2", "starting_structures": "48", "it_is": "a peroxide ion", "bonds": ["O–O at 1.514 Å"], "its_anions": [{"atom": "O", "its_metals_(and_how_many_O_each_has)": "In at 2.16 Å (6 O), In at 2.22 Å (6 O)", "Bader_charge_e": -0.71}, {"atom": "O", "its_metals_(and_how_many_O_each_has)": "In at 2.16 Å (5 O), In at 2.45 Å (6 O), In at 2.52 Å (6 O)", "Bader_charge_e": -0.72}], "from_the_chosen_site_Å": 1.53, "film's_change": {"furthest_move": "O by 0.80 Å", "move_over_0.5_Å": "2 O", "bonds_broken": "3 In–O", "bonds_made": "1 In–O"}, "atoms_within_3.5_Å_xyz": "O -0.01 -0.54 -0.53; O 0.01 0.54 0.53; In 2.08 -0.04 -0.79; In -2.10 0.72 0.93; In -0.97 0.29 -2.36; O 0.88 1.59 -1.83; O -2.17 -1.40 1.04; In 0.22 2.85 -0.26; O 0.97 -2.42 1.39; O -2.55 1.21 -1.11; O 2.93 -0.13 1.12; In -0.69 -1.90 2.56; O -1.79 2.81 0.87; In 0.92 -3.31 -0.49; O 2.40 -2.03 -1.54", "its_own_atoms'_wavenumbers_cm⁻¹": [816, 442, 420, 405, 267, 168], "formation_energy_eV": {"r²SCAN": 1.91, "HSE06": 2.08, "DD-PBE0": 2.64, "HISS": 3.01, "HSE06, relaxed": 2.14}, "of_which_the_images'_correction_in_r²SCAN_eV": 0.36}, {"charge": "+1", "starting_structures": "11", "atoms_with_at_least_0.1_of_the_hole's_spin": [{"atom": "O", "its_metals_(and_how_many_O_each_has)": "In at 2.23 Å (6 O), In at 2.31 Å (6 O), In at 2.39 Å (6 O), In at 2.43 Å (6 O)", "Bader_charge_e": -0.87, "spin": 0.71}], "from_the_chosen_site_Å": 0.06, "film's_change": {"furthest_move": "In by 0.26 Å", "bonds_made": "1 In–O"}, "atoms_within_3.5_Å_xyz": "O 0.00 0.00 0.00; In -0.81 1.51 -1.43; In 1.99 1.12 0.36; In 1.10 -2.07 0.46; In -2.01 -1.36 0.16; O 0.39 -2.13 -1.55; O -1.85 -0.11 1.99; O 2.59 -0.79 -0.57; O 1.18 -1.07 2.31; O -2.45 0.03 -1.44; O 0.58 2.18 1.76; O 0.32 0.52 -2.90; O 0.94 2.73 -0.86; O -0.78 -2.92 0.83; In -1.58 1.98 1.97; O -2.28 2.40 -0.07; In 1.70 -1.06 -2.77", "formation_energy_eV": {"r²SCAN": 0.9, "HSE06": 1.23, "DD-PBE0": 1.5, "HISS": 1.68, "HSE06, relaxed": 1.25}, "of_which_the_images'_correction_in_r²SCAN_eV": 0.09, "the_hole_as_it_relaxed_in_HSE06_directly,_with_that_method's_lengths_and_spins": {"atoms_with_at_least_0.1_of_the_hole's_spin": [{"atom": "O", "its_metals_(and_how_many_O_each_has)": "In at 2.24 Å (6 O), In at 2.32 Å (6 O), In at 2.41 Å (6 O), In at 2.48 Å (6 O)", "spin": 0.82}], "from_the_chosen_site_Å": 0.05, "from_the_other_charges'_forms_Å": {"+2": 1.6}, "film's_change": {"furthest_move": "O by 0.24 Å"}, "formation_energy_eV": {"HSE06, relaxed": 1.25}}}], "between_the_charges'_forms_in_r²SCAN_Å": {"+2 and +1": 1.6}, "levels_from_the_conduction_edge_eV": {"(+2/0)": {"r²SCAN": -0.96, "HSE06": -1.04, "DD-PBE0": -1.32, "HISS": -1.51, "HSE06, relaxed": -1.07}, "(+2/+1)": {"r²SCAN": -1.02, "HSE06": -0.85, "DD-PBE0": -1.14, "HISS": -1.33, "HSE06, relaxed": -0.89}, "(+1/0)": {"r²SCAN": -0.9, "HSE06": -1.23, "DD-PBE0": -1.5, "HISS": -1.68, "HSE06, relaxed": -1.25}}, "those_levels_over_the_valence_edge_eV": {"(+2/0)": {"r²SCAN": -0.01, "HSE06": 0.88, "DD-PBE0": 1.22, "HISS": 1.35, "HSE06, relaxed": 0.94}, "(+2/+1)": {"r²SCAN": -0.07, "HSE06": 1.06, "DD-PBE0": 1.4, "HISS": 1.53, "HSE06, relaxed": 1.12}, "(+1/0)": {"r²SCAN": 0.05, "HSE06": 0.69, "DD-PBE0": 1.04, "HISS": 1.18, "HSE06, relaxed": 0.76}}, "correlation_energy_U,_the_second_electron's_level_less_the_first's_eV": {"r²SCAN": 0.12, "HSE06": -0.37, "DD-PBE0": -0.36, "HISS": -0.35, "HSE06, relaxed": -0.36}, "notes": ["In r²SCAN the level (+2/0) is under the valence edge, so that charge's holes would rather be in the band.", "In r²SCAN the level (+2/+1) is under the valence edge, so that charge's holes would rather be in the band."], "note_on_the_runs": "A run of rough relaxations has up to four, with the time of all and the steps of the longest.", "run_times": ["rough r²SCAN relaxations of a search, in our DFT code, 26 runs (180 atoms): 136 to 1,955 s each on 4 vCPUs (AMD EPYC, Intel Xeon).", "relaxations with a learned potential, and not DFT (180 atoms): 5 s on one shared H100.", "r²SCAN relaxation and single point, in our DFT code, 2 runs (180 atoms): 359 to 454 s each on 8 vCPUs (Intel Xeon).", "single points in HSE06, DD-PBE0, HISS, with the search for lower states, in our DFT code, 2 runs (180 atoms): 53 to 103 s each on one H100.", "HSE06 relaxation and single point, in our DFT code, 3 runs (180 atoms): 24 to 52 s each on one H100.", "r²SCAN force constants by finite differences, in our DFT code, 2 runs (180 atoms): 207 to 589 s each on 8 vCPUs (AMD EPYC, Intel Xeon).", "r²SCAN relaxation and single point, in our DFT code (180 atoms): 14 s on one H200.", "rough r²SCAN relaxations of a search, in our DFT code (180 atoms): 66 s on 8 vCPUs (AMD EPYC).", "single points in HSE06, DD-PBE0, HISS, with the search for lower states, in our DFT code (180 atoms): 48 s on one H200.", "HSE06 relaxation and single point, in our DFT code (180 atoms): 25 s on one H200.", "single points in r²SCAN, HSE06, DD-PBE0, HISS, with the search for lower states, in our DFT code (180 atoms): 130 s on one H200.", "single points in HSE06, with the search for lower states, in our DFT code (180 atoms): 45 s on one H200."]}